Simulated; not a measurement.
{"formula": "IrZn", "space_group": "C2/m", "property": "plasma frequency and Fermi velocity", "method": {"name": "r²SCAN", "program": "The DFT code and BoltzTraP2 26.3.1", "known_error": "In our tests on 28 metals, its plasma frequencies missed the measured ones by 13% in the median and were mostly too high, most of all in the magnets Fe and FeSn, at 1.7 and 2.6 times the measured."}, "notes": ["BoltzTraP2 interpolated the bands from 1009 irreducible k-points. The sums over the Fermi surface are at 300 K, without spin–orbit coupling. The plasma frequency is Drude's, unscreened. All electrons are taken to have one mean free path λ, which isn't calculated. Correlations that make electrons heavier are left out."], "values": {"plasma_frequency_eV": 4.76, "rms_fermi_velocity_1e5_m_per_s": 6.82, "resistivity_times_mean_free_path_1e-16_ohm_m2": 15.9, "lowest_plasma_frequency_eV": 3.14, "highest_plasma_frequency_eV": 5.72, "resistivity_times_mean_free_path_along_best_axis_1e-16_ohm_m2": 12.1, "resistivity_times_mean_free_path_along_worst_axis_1e-16_ohm_m2": 29.8}, "structure": {"cell": {"a": 9.66, "b": 2.777, "c": 4.511, "beta": 113.46}, "sites": [["Ir", "4i", 0.135, 0, 0.2948], ["Zn", "4i", 0.3864, 0, 0.2119]], "relaxed_in": "r²SCAN", "starting_structure": "a calculated one from the Open Quantum Materials Database"}, "ground_state": {"method": "r²SCAN", "program": "dft", "energy_above_hull_meV_per_atom": 0, "magnetic_order": "none"}, "notes_on_the_results": {"notes": ["The plasma frequency is 5.72 eV along b, 5.03 at 23° from c and 3.14 at 19° from [101], with a root mean square of 4.76. On their own k-mesh, these sums have 0.26 states per eV and atom at the Fermi level.", "The resistivity times λ is 12.1 × 10⁻¹⁶ Ω m² along b, 13.8 at 20° from [10−1] and 29.8 at 22° from [101], with a harmonic mean of 15.9."]}, "run_times": {"this_property": ["r²SCAN single point with band energies, 2 runs (4 atoms, 972 k-points): 12 s (bands at 320 k-points) and 16 s (bands at 348 k-points) on 4 vCPUs (AMD EPYC).", "r²SCAN single point with band energies (4 atoms, 972 k-points, bands at 1,009 k-points): 8 s on 16 vCPUs (AMD EPYC).", "BoltzTraP2, band interpolation and Boltzmann transport, 2 runs (4 atoms, 4 bands): 9 s (348 irreducible k-points) and 11 s (1,009 irreducible k-points) on 4 vCPUs (Intel Xeon).", "Together these used 5.3 vCPU-minutes."]}}